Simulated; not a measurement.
{"formula": "Zn2SnO4", "space_group": "Imma", "property": "lattice thermal conductivity", "of": {"temperature_K": 300}, "method": {"name": "the phonons' Boltzmann equation with three-phonon, four-phonon and isotope scattering, and wave-like tunnelling between branches, on forces from r²SCAN", "program": "The DFT code, phono3py 4.13 and FourPhonon 1.3, with our own scripts for the force constants", "known_error": "In our test of r²SCAN near 300 K on 44 crystals that are bonded in three dimensions, it lay typically 13% above single crystals' measured values and 50% above polycrystals', and one in ten was off by a factor of 2."}, "notes": ["The crystal is taken as perfectly ordered, and any mixing of its elements on one kind of site, as in a solid solution, would usually lower the conductivity, and greatly if their masses differ widely.", "The conductivity is a mean over directions, for the perfect lattice as it is at 0 K, whether or not that survives to this temperature.", "The force constants were fitted to the forces in 100 randomly displaced supercells, with Born charges found by perturbation theory with r²SCAN.", "The strongest bonds set the cubic forces' share, which says little of a loosely held atom.", "The carriers' medians are weighted by the heat that each mode carries, and that of the free path needn't be the product of the other two. These medians follow whichever modes still carry the heat, so more scattering can raise them.", "Branches are counted from the lowest at each wavevector.", "The phonons' mesh has 630 wavevectors, and a listed mode's share of the heat is that of all its equivalent wavevectors together. The modes nearest Γ also stand for the longer waves that the mesh misses, so their shares, and those of the lowest frequencies, depend on the mesh.", "Tunnelling between branches is in the conductivity, and is left out of the shares of the heat and of the medians. Tunnelling isn't calculated again for any figure in grains, with one isotope or without four-phonon scattering.", "The grains' walls are taken to scatter every phonon.", "Wavevectors q are in the reciprocal axes of the conventional cell.", "The values leave out spin–orbit coupling.", "The remaining notes are on the crystal's structure and ground state.", "The gap of an oxide of Zn, Cd, In or tetravalent Sn in r²SCAN is often half the real one."], "caution": "The crystal's structure or ground state is in some doubt; see the notes after the results.", "values": {"conductivity_W_per_m_K": 13, "conductivity_by_axis_W_per_m_K": {"a": 12, "b": 15, "c": 11}, "isotopically_pure_conductivity_W_per_m_K": 13, "conductivity_in_100_nm_grains_W_per_m_K": 6.2, "lattice_thermal_diffusivity_mm2_per_s": 4.5, "isochoric_heat_capacity_MJ_per_m3_K": 2.82, "heat_carriers": {"median_free_path_nm": 140, "median_speed_km_per_s": 3.3, "median_lifetime_ps": 32, "percent_of_heat_capacity_that_carries_half_the_heat": 0.41}, "frequency_below_which_heat_is_carried_cm-1": {"50%": 57, "90%": 136}, "percent_of_heat_by_frequency_cm-1": {"0 to 25": 5, "25 to 50": 36, "50 to 75": 29, "75 to 100": 12, "100 to 125": 7, "125 to 150": 2, "150 to 175": 2, "175 to 200": 2, "200 to 225": 1, "over 225": 5}, "percent_of_heat_by_branch": {"1": 26, "2": 35, "3": 21, "4": 3, "5": 2, "6": 3, "7 to 42": 10}, "modes_that_carry_the_most_heat": [{"branch": 3, "at": "q = (0, 1/7, 0)", "equivalent_wavevectors": 2, "frequency_cm-1": 53, "speed_km_per_s": 6.8, "lifetime_ps": 63, "percent_of_heat": 3.8}, {"branch": 3, "at": "q = (1/9, 0, 0)", "equivalent_wavevectors": 2, "frequency_cm-1": 37, "speed_km_per_s": 5.9, "lifetime_ps": 110, "percent_of_heat": 3.8}, {"branch": 2, "at": "q = (1/9, 1/7, 1/5)", "equivalent_wavevectors": 8, "frequency_cm-1": 45, "speed_km_per_s": 3.5, "lifetime_ps": 75, "percent_of_heat": 3.5}, {"branch": 1, "at": "q = (1/9, 1/7, 0)", "equivalent_wavevectors": 4, "frequency_cm-1": 35, "speed_km_per_s": 3.6, "lifetime_ps": 120, "percent_of_heat": 3.4}, {"branch": 2, "at": "q = (1/9, 0, 0)", "equivalent_wavevectors": 2, "frequency_cm-1": 21, "speed_km_per_s": 3.4, "lifetime_ps": 280, "percent_of_heat": 3.1}, {"branch": 3, "at": "q = (0, 1/7, 1/5)", "equivalent_wavevectors": 4, "frequency_cm-1": 72, "speed_km_per_s": 6.5, "lifetime_ps": 30, "percent_of_heat": 2.7}, {"branch": 1, "at": "q = (0, 0, 1/5)", "equivalent_wavevectors": 2, "frequency_cm-1": 26, "speed_km_per_s": 3.3, "lifetime_ps": 190, "percent_of_heat": 2.7}, {"branch": 3, "at": "q = (1/9, 1/7, 0)", "equivalent_wavevectors": 4, "frequency_cm-1": 60, "speed_km_per_s": 6.2, "lifetime_ps": 32, "percent_of_heat": 2.5}], "heat_capacity_weighted_anharmonic_linewidth_percent_of_frequency": 2.2, "cubic_forces_at_classical_thermal_displacements_percent_of_harmonic": 16, "four_phonon_percent_of_heat_carrying_phonons_scattering": 7, "tunnelling_percent_of_conductivity": 3}, "structure": {"cell": {"a": 5.996, "b": 6.236, "c": 8.672}, "sites": [["Zn", "4c", 0.25, 0.25, 0.25], ["Zn", "4e", 0, 0.25, 0.641], ["Sn", "4a", 0, 0, 0], ["O", "8h", 0, 0.0168, 0.2348], ["O", "8i", 0.2332, 0.25, 0.0008]], "relaxed_in": "r²SCAN", "starting_structure": "a calculated one from the Materials Project"}, "ground_state": {"method": "r²SCAN", "program": "dft", "energy_above_hull_meV_per_atom": 19, "magnetic_order": "none"}, "notes_on_the_results": {"notes": ["The conductivity would be 8% higher without four-phonon scattering, and unchanged in the relaxation-time approximation.", "Our own correction for the longest sound waves, which phono3py's mesh samples poorly, gives 17% of the conductivity.", "A separate calculation of its harmonic spectrum, by frozen waves, found no imaginary mode at its own wavevectors.", "The remaining notes are on the crystal's structure and ground state.", "Learned potentials relaxed some other structures of this formula and put them higher, and DFT didn't calculate them, so one may still be lower."]}, "run_times": {"this_property": ["Drawing of randomly displaced supercells: 2 s on 4 vCPUs (Intel Xeon).", "r²SCAN single point, 88 runs: from 8 s (56 atoms, 2×2×2 k-mesh) to 30 s (70 atoms, 3×3×3 k-mesh) on 16 vCPUs (AMD EPYC), summing to 17 min.", "r²SCAN single point, 16 runs (42 atoms, 12 k-points): 15 to 20 s each on 4 vCPUs (AMD EPYC), summing to 4.6 min.", "r²SCAN DFPT permittivity and Born charges with their ground state (14 atoms, 5×5×5 k-mesh, 5×5×5 k-mesh for the density and further k-points of its own for the field's response): 3.1 min on 4 vCPUs (Intel Xeon 6975P-C).", "phono3py and FourPhonon, phonon Boltzmann transport with three-phonon scattering and randomly sampled four-phonon processes, after a fit of force constants to given forces (14 atoms, 630 three-phonon q-points): 4.7 min on 16 vCPUs (AMD EPYC).", "Together these used 6.4 vCPU-hours."]}}